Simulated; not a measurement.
{"formula": "LiInUCl6", "space_group": "P-31c", "property": "effective masses", "method": {"name": "r²SCAN+U without spin–orbit coupling or phonons, as the bare bands' conductivity masses, averaged over each edge's carriers at 300 K", "program": "The DFT code and BoltzTraP2 26.3.1", "known_error": "We have no test on magnets or on bands as narrow as its electrons', whose masses depend strongly on the functional and the U, and whose real carriers often hop as small polarons."}, "notes": ["A carrier's mass is the harmonic mean over directions.", "The distance to the next band is the least at one k-point, among the states within 0.1 eV of the edge.", "A density-of-states mass is that of one band with both spins which would hold as many carriers.", "The moments are held in their order, which a real crystal may have lost at 300 K. Another order, even of nearly the same energy, can halve or double a heavy mass.", "These masses can depend strongly on the U, and with the same U two codes differed by a quarter in one of our tests. Real carriers in such a crystal may hop as small polarons, which are left out.", "In reality an actinide's 5f bands are much changed by spin–orbit coupling and by correlation, which are left out, so the figures for any edge that is made of them are only a rough guide.", "The remaining notes are on the crystal's structure and ground state.", "The ground state's moments on uranium are the spins alone, without the orbital moments that spin–orbit coupling brings. The real moments on uranium, and their order, may be quite different, or they may vanish.", "In our tests on UO₂, CeO₂ and CeF₃, the gap in r²SCAN+U was about 1 to 3 eV too narrow (against the measured gaps in Chen and Kaltsoyannis, J. Phys. Chem. C 126, 11426, 2022; Lukens et al., Chemical Science, 2023; and Itoh et al., Journal of Luminescence, 2009).", "With spin–orbit coupling a gap in r²SCAN+U is usually too narrow, so it needn't be nearer the real one than the gap without.", "r²SCAN+U can choose the wrong magnetic order, or give one to a crystal that really has none."], "caution": "Some of these results are doubtful; see the notes after them.", "structure": {"cell": {"a": 6.749, "c": 13.977}, "sites": [["Li", "2c", "1/3", "2/3", 0.25], ["In", "2b", 0, 0, 0], ["U", "2d", "2/3", "1/3", 0.25], ["Cl", "12i", 0.0041, 0.3697, 0.1419]], "relaxed_in": "r²SCAN+U (U = 1 eV on uranium)", "starting_structure": "a calculated one from the Alexandria database"}, "values": {"electron_mass_mₑ": 23, "electron_masses_by_direction_mₑ": {"in the ab plane": 20, "along c": 33}, "electron_density_of_states_mass_mₑ": 16, "effective_density_of_conduction_states_at_300_K_per_cm3": 1.6e+21, "conduction_bottom_at": "M", "distance_to_the_next_conduction_band_of_its_spin_eV": 0.0, "distance_to_the_conduction_bottom_of_the_other_spin_eV": 0.93, "hole_mass_mₑ": 1.4, "hole_masses_by_direction_mₑ": {"in the ab plane": 1.3, "along c": 1.7}, "hole_density_of_states_mass_mₑ": 0.79, "effective_density_of_valence_states_at_300_K_per_cm3": 1.8e+19, "valence_top_at": "Γ", "distance_to_the_next_valence_band_of_its_spin_eV": 0.06, "distance_to_the_valence_top_of_the_other_spin_eV": 0.33}, "ground_state": {"method": "r²SCAN+U", "program": "dft", "energy_above_hull_meV_per_atom": 61, "magnetic_order": "ferromagnetic", "kind_of_order_is_decided_in_this_method": false}, "notes_on_the_results": {"notes": ["HSE06 puts the conduction bottom at H, so the electrons' masses may differ from these.", "The gap of these bands, 1.46 eV, is well under HSE06's, 2.71, so their edges may be other states than the real ones, or have other shapes.", "The interpolation failed our checks on a uniform k-mesh of 108 points, so these masses are from one of 324, with any finer points near the band edges.", "The remaining notes are on the crystal's structure and ground state.", "The magnetic order is undecided, since the lowest states are too close to rank with confidence.", "The gap depends on the order: in r²SCAN+U and on the same k-points, another state, with opposed spins and no net moment, has a gap that is 0.12 eV wider."]}, "run_times": {"this_property": ["r²SCAN+U single point with band energies, 14 runs (18 atoms, 75 k-points, spin-polarised): from 17 s (bands at 17 k-points) to 3.4 min (bands at 320 k-points) on 16 vCPUs, summing to 17 min.", "BoltzTraP2, band interpolation and Boltzmann transport, 2 runs (18 atoms, 8 bands): 8 s (104 irreducible k-points) and 19 s (372 irreducible k-points) on 4 vCPUs (Intel Xeon).", "Together these used 4.5 vCPU-hours."]}}